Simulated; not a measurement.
{"formula": "Y3Ag3Ge2Si", "space_group": "P-62m", "property": "relaxed structure and formation energy", "method": {"name": "r²SCAN", "program": "dft", "known_error": "On alloys and other crystals with few anions or none in our tests, it missed measured formation enthalpies by 0.05 eV per atom and volumes by 1.5% on average. Its competing phases and elements may have used one too. Put on one zero, their energies agreed within 0.13 meV per atom in nine of ten, but about one magnetic run in fifty ended in another state."}, "notes": ["A learned potential took the relaxation's first steps, and DFT finished it. No distortion of lower symmetry was looked for, except any that an order of spins or orbitals brings, so the crystal may be unstable against one.", "The hull is built from a list of measured and predicted phases of these elements, in the same method. Most of those were relaxed by a learned potential and then loosely by DFT, which in a few left the potential's cell as it was.", "In our tests the cohesive energies of 22 transition metals missed by 0.4 eV per atom on average, and a compound carries its elements' errors in proportion.", "The states at the Fermi level are averaged over about 0.1 eV.", "Our list of phases has no other structure of this formula, so none was compared."], "values": {"formation_energy_eV_per_atom": -0.697, "energy_above_hull_meV_per_atom": 0, "cohesive_energy_eV_per_atom": 4.41, "band_gap_eV": 0.0, "states_at_fermi_level_per_eV_per_atom": 0.1, "unenhanced_sommerfeld_coefficient_mJ_per_K2_per_mol_of_atoms": 0.24, "density_g_per_cm3": 6.91, "volume_Å3_per_atom": 20.39, "magnetic_order": "none", "dimensions_of_bonding": 3, "is_polar": false, "nearest_neighbours_Å": {"Ag–Si": 2.72, "Ag–Ge": 2.74, "Y–Si": 2.96}, "neighbours": {"Y": "1 Si at 2.96 Å, 4 Ge at 2.99 Å and 6 Ag (2 at 3.20 and 4 at 3.32 Å)", "Ag": "2 Si at 2.72 Å, 2 Ge at 2.74 Å, 2 Ag at 3.01 Å and 6 Y (2 at 3.20 and 4 at 3.32 Å)", "Ge": "3 Ag at 2.74 Å and 6 Y at 2.99 Å", "Si": "6 Ag at 2.72 Å and 3 Y at 2.96 Å"}, "shortest_distances_of_other_pairs_Å": {"Y–Y": 3.71}, "lowest_mixture_of_other_formulas": [{"formula": "YAgGe", "space_group": "P-62m", "share_of_atoms": 0.667, "formation_energy_eV_per_atom": -0.72, "structure_is_from": "the Materials Project"}, {"formula": "YAgSi", "space_group": "P-62m", "share_of_atoms": 0.333, "formation_energy_eV_per_atom": -0.641, "structure_is_from": "the Materials Project"}], "energy_above_that_mixture_meV_per_atom": -4}, "structure": {"cell": {"a": 7.115, "c": 4.186}, "sites": [["Y", "3f", 0.4157, 0, 0], ["Ag", "3g", 0.7559, 0, 0.5], ["Ge", "2d", "1/3", "2/3", 0.5], ["Si", "1a", 0, 0, 0]], "relaxed_in": "r²SCAN", "before_relaxation": {"source": "a calculated one from the Open Quantum Materials Database", "space_group": "P-62m", "cell": {"a": 7.162, "c": 4.192}, "sites": [["Y", "3f", 0.415, 0, 0], ["Ag", "3g", 0.7546, 0, 0.5], ["Ge", "2d", "1/3", "2/3", 0.5], ["Si", "1a", 0, 0, 0]]}}, "notes_on_the_results": {"notes": ["The formation energy is relative to hcp Y (ferromagnetic in r²SCAN, unlike the real metal; the moments lower it by about 40 meV per atom), fcc Ag, diamond Ge and diamond Si.", "The relaxed crystal is itself among the listed phases, one from OQMD.", "No lower state came from starting with parallel spins.", "It has no gap, as the valence and conduction bands overlap, by at least 0.28 eV."]}, "run_times": {"relaxation_and_ground_state": ["The learned potential PET-MAD, first guess at the structure, which DFT may not use (9 atoms): 12 s on 4 vCPUs (AMD EPYC).", "r²SCAN single point, 5 runs (9 atoms): from 12 s (225 k-points, light settings) to 25 s (588 k-points) on 4 vCPUs (AMD EPYC), summing to 95 s.", "r²SCAN relaxation (9 atoms, 243 k-points, 4 steps): 18 s on 4 vCPUs (AMD EPYC).", "r²SCAN single point with band energies, 2 runs (9 atoms, 360 k-points): 14 s (bands at 120 k-points) and 19 s (bands at 366 k-points) on 16 vCPUs (AMD EPYC).", "r²SCAN single point with band energies, 2 runs (9 atoms, 360 k-points): 22 s (bands at 8 k-points) and 25 s (bands at 28 k-points) on 4 vCPUs (AMD EPYC).", "Together these used 20 vCPU-minutes."]}}